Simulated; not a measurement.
{"formula": "Li5ReN4", "space_group": "Pmmn", "property": "Seebeck coefficient against doping and temperature", "of": {"carriers": "holes"}, "method": {"name": "Boltzmann equation at a constant relaxation time, on r²SCAN's bands with spin–orbit coupling", "program": "The DFT code and BoltzTraP2 26.3.1", "known_error": "In our only tests with gaps over 1 eV in r²SCAN, on three oxides and TiCoSb, whose gaps reach 2.2 eV, it fell short of all 14 measured coefficients, typically by a third."}, "notes": ["BoltzTraP2 interpolated the bands from 117 k-points that symmetry leaves distinct, and misses further points near the edges by about 1 meV.", "Each mass is that of one parabolic band with as many holes and the same conductivity or Seebeck coefficient.", "The values without an axis are for grains of all orientations side by side.", "While one sign of carrier conducts, the coefficient depends on how the relaxation time changes with energy, and not on its length. The second set of values has scattering in proportion to the density of states, which in doped crystals missed measurements by more, nearly always falling short, and sometimes had the wrong sign.", "Doping only moves the Fermi level in the static crystal's bands, which is crude at 10²¹ per cm³. Phonon drag and polarons are left out, and whether the crystal can be so doped or so heated isn't calculated.", "The remaining notes are on the crystal's structure and ground state.", "The gap in r²SCAN is typically 20 to 30% too narrow, by our tests."], "caution": "Some of these results are doubtful; see the notes after them.", "structure": {"origin_choice": 2, "cell": {"a": 6.602, "b": 6.683, "c": 4.866}, "sites": [["Li", "2a", 0.25, 0.25, 0.1983], ["Li", "8g", 0.0127, 0.5514, 0.2553], ["Re", "2b", 0.25, 0.75, 0.7775], ["N", "4e", 0.25, 0.5219, 0.9815], ["N", "4f", 0.5204, 0.25, 0.427]], "relaxed_in": "r²SCAN", "starting_structure": "a calculated one from the Materials Project"}, "values": {"net_doping_per_cm3": [1e+18, 1e+19, 1e+20, 1e+21], "seebeck_coefficient_microvolt_per_K": {"300 K": [674, 477, 291, 134], "600 K": [781, 582, 385, 195], "900 K": [827, 629, 430, 235]}, "seebeck_coefficient_with_scattering_by_density_of_states_microvolt_per_K": {"300 K": [550, 353, 169, 71], "600 K": [686, 488, 293, 123], "900 K": [753, 555, 358, 169]}, "seebeck_coefficient_by_axis_microvolt_per_K": {"a": {"300 K": [634, 438, 252, 112], "600 K": [754, 555, 359, 176], "900 K": [807, 609, 411, 218]}, "b": {"300 K": [704, 507, 318, 143], "600 K": [792, 594, 396, 201], "900 K": [829, 631, 432, 235]}, "c": {"300 K": [682, 485, 297, 138], "600 K": [792, 593, 396, 208], "900 K": [853, 654, 456, 264]}}, "conductivity_over_relaxation_time_1e18_per_ohm_m_s": {"300 K": [0.012, 0.12, 1.2, 10], "600 K": [0.0093, 0.093, 0.92, 8.4], "900 K": [0.0069, 0.069, 0.68, 6.4]}, "conductivity_over_relaxation_time_by_axis_1e18_per_ohm_m_s": {"a": {"300 K": [0.014, 0.14, 1.3, 8.8], "600 K": [0.0082, 0.082, 0.8, 6.7], "900 K": [0.0054, 0.054, 0.54, 4.8]}, "b": {"300 K": [0.018, 0.18, 1.8, 18], "600 K": [0.016, 0.16, 1.6, 15], "900 K": [0.012, 0.12, 1.2, 11]}, "c": {"300 K": [0.0049, 0.049, 0.48, 4.3], "600 K": [0.0039, 0.039, 0.38, 3.6], "900 K": [0.0031, 0.031, 0.31, 3.0]}}, "fermi_level_below_the_valence_band_top_eV": {"300 K": [-0.12, -0.06, 0.0, 0.08], "600 K": [-0.33, -0.21, -0.09, 0.04], "900 K": [-0.57, -0.39, -0.21, -0.02]}, "conductivity_mass_in_electron_masses": {"300 K": [2.3, 2.3, 2.3, 2.7], "600 K": [3.0, 3.0, 3.1, 3.3], "900 K": [4.1, 4.1, 4.1, 4.4]}, "seebeck_mass_in_electron_masses": {"300 K": [4.1, 4.1, 4.4, 5.2], "600 K": [4.6, 4.6, 4.6, 4.6], "900 K": [4.4, 4.4, 4.4, 4.3]}, "highest_power_factor_over_relaxation_time_1e10_W_per_m_K2_s": {"300 K": 19, "600 K": 32, "900 K": 35}, "doping_at_that_power_factor_per_cm3": {"300 K": 8e+20, "600 K": 1e+21, "900 K": 1e+21}, "seebeck_coefficient_at_that_power_factor_microvolt_per_K": {"300 K": 147, "600 K": 195, "900 K": 235}, "gap_of_these_bands_eV": 3.32}, "ground_state": {"method": "r²SCAN", "program": "dft", "energy_above_hull_meV_per_atom": 0, "magnetic_order": "none"}, "notes_on_the_results": {"notes": ["The bands have a gap of 3.32 eV, against a gap of 3.32 eV without spin–orbit coupling.", "Within 0.3 eV of their top, the valence bands have maxima at Γ (one valley), at the zone-boundary point k = (0.5, 0, 0.5) (one valley, shared by 2 bands, 0.06 eV lower), at a point near k = (0, 0, 0.25) (2 valleys, 0.12 eV lower) and at the zone-boundary point k = (0, 0, 0.5) (one valley, 0.22 eV lower). Here k is in the reciprocal axes of the conventional cell. Valleys with a barrier of under 15 meV between them count as one.", "The highest power factor is sought among the dopings of 10¹⁷ to 10²¹ per cm³ that give the coefficient the carriers' own sign, and leave the Fermi level within 0.5 eV of the gap. At 600 and 900 K it is still rising at one of those limits."]}, "run_times": {"this_property": ["r²SCAN+SOC single point with band energies, 2 runs (20 atoms, 48 k-points): 14 s (bands at 45 k-points) and 20 s (bands at 100 k-points) on 16 vCPUs (AMD EPYC).", "BoltzTraP2, band interpolation and Boltzmann transport (20 atoms, 14 bands, 117 irreducible k-points): 5 s on 4 vCPUs (Intel Xeon).", "BoltzTraP2, band interpolation and search for valleys (20 atoms, 14 bands, 117 irreducible k-points): 2 s on 4 vCPUs (Intel Xeon).", "Together these used 9.5 vCPU-minutes."]}}